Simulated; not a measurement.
{"formula": "Gd2SCl4", "space_group": "C2/c", "property": "band gap and magnetic moments under pressure", "method": {"name": "r²SCAN, from cells of slightly less and more volume with the shape and atoms relaxed, at 0 K", "program": "dft", "known_error": "In our tests of r²SCAN on nine mostly stiff crystals without moments, the gap's dE/d ln V was on average 1.0 eV from the measured one and its dE/dP 7 meV per GPa, though a soft crystal's error per GPa can be many times that, and those tests say nothing of a magnet's slopes."}, "notes": ["The remaining notes are on the crystal's structure and ground state.", "The gap of a halide in r²SCAN is typically 25 to 35% too narrow, by our tests.", "r²SCAN can choose the wrong magnetic order, or give one to a crystal that really has none."], "caution": "The crystal's structure or ground state is in some doubt; see the notes after the results.", "values": {"gap_slope_with_pressure_meV_per_GPa": 38.6, "gap_slope_with_log_volume_eV": -1.93, "least_direct_gap_slope_with_log_volume_eV": -1.97, "log_moment_slope_with_log_volume": 0.01, "hydrostatic_bulk_modulus_GPa": 50.0}, "structure": {"cell": {"a": 15.255, "b": 6.374, "c": 6.949, "beta": 98.03}, "sites": [["Gd", "8f", 0.1076, 0.2055, 0.0777], ["S", "4e", 0, 0.9358, 0.25], ["Cl", "8f", 0.0899, 0.3992, 0.4222], ["Cl", "8f", 0.2191, 0.0809, 0.8192]], "relaxed_in": "r²SCAN", "starting_structure": "a calculated one from the Materials Project"}, "ground_state": {"method": "r²SCAN", "program": "dft", "energy_above_hull_meV_per_atom": 2, "band_gap_eV": 3.06, "magnetic_order": "antiferromagnetic", "kind_of_order_is_decided_in_this_method": false}, "notes_on_the_results": {"notes": ["With 2% less and more volume (steps of 0.02 in ln V), and the shape and atoms relaxed, in the same magnetic order, the pressure changes by +1.07 and −0.92 GPa, which is a bulk modulus of 50.0 GPa. Each 1% of volume changes a by 0.52%, b by 0.33% and c by 0.15%, and the angles too.", "The r²SCAN gap changes by +38 meV when squeezed and by −39 meV when stretched, so dE/d ln V is −1.93 eV and dE/dP is 38.6 meV per GPa.", "The least direct gap changes by +39 meV when squeezed and by −39 meV when stretched, so its dE/d ln V is −1.97 eV and its dE/dP is 39.5 meV per GPa.", "The integral of the spin density's size, which is 2.03 μB per atom, changes by −0.01% when squeezed and by +0.01% when stretched, so d ln m/d ln V is 0.01.", "The remaining notes are on the crystal's structure and ground state.", "Learned potentials relaxed some other structures of this formula and put them higher, and DFT didn't calculate them, so one may still be lower.", "The magnetic order is undecided, since the lowest states are too close to rank with confidence."]}, "run_times": {"this_property": ["r²SCAN relaxation in a fixed cell, 9 runs (14 atoms, 120 k-points, spin-polarised): from 46 s to 79 s (both of those: 4 steps) on 16 vCPUs (AMD EPYC), summing to 9.4 min.", "r²SCAN single point with band energies, 3 runs (14 atoms, 120 k-points, spin-polarised): from 35 s to 42 s (both of those: bands at 52 k-points) on 16 vCPUs (AMD EPYC), summing to 1.9 min.", "Together these used 3.0 vCPU-hours."]}}